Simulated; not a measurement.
{"formula": "Sr2ZnRhO6", "space_group": "R-3", "property": "effective masses", "method": {"name": "r²SCAN without spin–orbit coupling or phonons, as the bare bands' conductivity masses, averaged over each edge's carriers at 300 K", "program": "The DFT code and BoltzTraP2 26.3.1", "known_error": "We have no test on magnets, whose masses depend strongly on the functional."}, "notes": ["A carrier's mass is the harmonic mean over directions.", "The distance to the next band is the least at one k-point, among the states within 0.1 eV of the edge.", "The masses are averaged over magnetic domains.", "The moments are held in their order, which a real crystal may have lost at 300 K. Another order, even of nearly the same energy, can halve or double a heavy mass.", "The remaining notes are on the crystal's structure and ground state.", "r²SCAN can choose the wrong magnetic order, or give one to a crystal that really has none."], "caution": "Some of these results are doubtful; see the notes after them.", "values": {"electron_mass_mₑ": 1.8, "electron_masses_by_direction_mₑ": {"in the ab plane": 1.9, "along c": 1.5}, "electron_density_of_states_mass_mₑ": 2.2, "effective_density_of_conduction_states_at_300_K_per_cm3": 8e+19, "distance_to_the_next_conduction_band_of_its_spin_eV": 0.27, "hole_mass_mₑ": 2.3, "hole_masses_by_direction_mₑ": {"in the ab plane": 2.5, "along c": 2.0}, "hole_density_of_states_mass_mₑ": 3.2, "effective_density_of_valence_states_at_300_K_per_cm3": 1.4e+20, "distance_to_the_next_valence_band_of_its_spin_eV": 0.09}, "structure": {"cell": {"a": 5.608, "c": 13.484}, "sites": [["Sr", "6c", 0, 0, 0.2499], ["Zn", "3a", 0, 0, 0], ["Rh", "3b", 0, 0, 0.5], ["O", "18f", 0.0125, 0.458, 0.2482]], "relaxed_in": "r²SCAN", "starting_structure": "a calculated one from the Alexandria database"}, "ground_state": {"method": "r²SCAN", "program": "dft", "energy_above_hull_meV_per_atom": 0, "magnetic_order": "antiferromagnetic"}, "notes_on_the_results": {"notes": ["The gap of these bands, 0.46 eV, is well under HSE06's, 1.17, but HSE06 can overstate the gaps of such compounds, so either may be the nearer.", "The real crystal may be a metal, without these band edges.", "The magnetic cell is twice as large as the crystal's primitive cell. That folds the bands, so the next band can be the same one, brought from another wavevector.", "The remaining notes are on the crystal's structure and ground state.", "Without a U, the gap in r²SCAN of a compound with moments on an open d shell can be several times too narrow.", "The ground state leaves out spin–orbit coupling, which is strong on Rh, and can change or remove the moments, and with them the order and any gap."]}, "run_times": {"this_property": ["r²SCAN single point with band energies, 5 runs (20 atoms, 150 k-points, spin-polarised): from 51 s (bands at 274 k-points) to 63 s (bands at 320 k-points) on 16 vCPUs (AMD EPYC), summing to 4.7 min.", "BoltzTraP2, band interpolation and Boltzmann transport (20 atoms, 18 bands, 619 irreducible k-points): 13 s on 4 vCPUs (AMD EPYC).", "Together these used 77 vCPU-minutes."]}}